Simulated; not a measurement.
{"formula": "Sc3Ni11Ge4", "space_group": "P6_3/mmc", "property": "relaxed structure and formation energy", "method": {"name": "r²SCAN", "program": "dft", "known_error": "On alloys and other crystals with few anions or none in our tests, it missed measured formation enthalpies by 0.05 eV per atom and volumes by 1.5% on average. Its competing phases and elements may have used any of our builds. Put on one zero, their energies agreed within 0.13 meV per atom in nine of ten, but about one magnetic run in fifty ended in another state."}, "notes": ["A learned potential took the relaxation's first steps, and DFT finished it. No distortion of lower symmetry was looked for, except any that an order of spins or orbitals brings, so the crystal may be unstable against one.", "The hull is built from a list of measured and predicted phases of these elements, in the same method. Most of those were relaxed by a learned potential and then loosely by DFT, which in a few left the potential's cell as it was.", "In our tests the cohesive energies of 22 transition metals missed by 0.4 eV per atom on average, and a compound carries its elements' errors in proportion.", "The states at the Fermi level are averaged over about 0.1 eV.", "A label such as Ni1 counts that element's sites, in the structure's order.", "The formation energy is relative to hcp Sc (ferromagnetic in r²SCAN, unlike the real metal; the moments lower that metal by about 40 meV per Sc atom), ferromagnetic fcc Ni and diamond Ge.", "The relaxed crystal is itself among the listed phases, one from the Materials Project."], "values": {"formation_energy_eV_per_atom": -0.455, "energy_above_hull_meV_per_atom": 55, "cohesive_energy_eV_per_atom": 4.83, "band_gap_eV": 0.0, "states_at_fermi_level_per_eV_per_atom": 0.78, "unenhanced_sommerfeld_coefficient_mJ_per_K2_per_mol_of_atoms": 1.84, "density_g_per_cm3": 7.64, "volume_Å3_per_atom": 12.93, "magnetic_order": "none", "dimensions_of_bonding": 3, "is_polar": false, "nearest_neighbours_Å": {"Ni–Ge": 2.27, "Sc–Ge": 2.73}, "neighbours": {"Sc": "5 Ge (1 at 2.73 and 4 at 2.99 Å), 10 Ni (2 at 2.79, 6 at 2.81 and 2 at 2.94 Å) and 2 Sc at 3.29 Å", "Ni1": "3 Ge at 2.32 Å, 6 Ni (3 at 2.55 and 3 at 2.62 Å) and 3 Sc at 2.81 Å [icosahedron]", "Ni2": "2 Ge at 2.27 Å, 8 Ni (2 at 2.47, 4 at 2.52 and 2 at 2.55 Å) and 2 Sc at 2.79 Å [icosahedron]", "Ni3": "3 Ge (1 at 2.51 and 2 at 2.53 Å), 6 Ni at 2.52 to 2.66 Å and 3 Sc (2 at 2.81 and 1 at 2.94 Å) [distorted icosahedron]", "Ge1": "6 Ni at 2.51 Å and 3 Sc at 2.73 Å", "Ge2": "8 Ni (2 at 2.27, 2 at 2.32 and 4 at 2.53 Å) and 4 Sc at 2.99 Å [icosahedron]"}, "lowest_mixture_of_other_formulas": [{"formula": "Sc6Ni16Ge7", "space_group": "Fm-3m", "share_of_atoms": 0.806, "formation_energy_eV_per_atom": -0.6, "structure_is_from": "the Materials Project"}, {"formula": "Ni3Ge", "space_group": "Pm-3m", "share_of_atoms": 0.111, "formation_energy_eV_per_atom": -0.244, "structure_is_from": "the Materials Project"}, {"formula": "Ni", "share_of_atoms": 0.083}], "energy_above_that_mixture_meV_per_atom": 55}, "structure": {"cell": {"a": 8.019, "c": 8.362}, "sites": [["Sc", "6h", 0.1965, 0.393, 0.25], ["Ni", "4f", "1/3", "2/3", 0.0027], ["Ni", "6h", 0.5639, 0.1278, 0.25], ["Ni", "12k", 0.1543, 0.3086, 0.5944], ["Ge", "2b", 0, 0, 0.25], ["Ge", "6g", 0.5, 0, 0]], "relaxed_in": "r²SCAN", "before_relaxation": {"source": "a calculated one from the Materials Project", "space_group": "P6_3/mmc", "cell": {"a": 8.074, "c": 8.429}, "sites": [["Sc", "6h", 0.1967, 0.3934, 0.25], ["Ni", "4f", "1/3", "2/3", 0.0052], ["Ni", "6h", 0.5641, 0.1282, 0.25], ["Ni", "12k", 0.1541, 0.3082, 0.5933], ["Ge", "2b", 0, 0, 0.25], ["Ge", "6g", 0.5, 0, 0]]}}, "notes_on_the_results": {"notes": ["Another structure of this formula, one from the Materials Project in space group P6_3/mmc too but with its atoms arranged differently, lies 44 meV per atom below the crystal. That structure has a formation energy of −0.500 eV per atom and 13.1 Å³ per atom, and is listed with 36 atoms in its primitive cell. On its own mesh of k-points, that structure's gap is zero in r²SCAN.", "No lower state came from starting with parallel or opposed spins."]}, "run_times": {"relaxation_and_ground_state": ["The learned potential PET-OMat, first guess at the structure, which DFT may not use (36 atoms): 9 s on 4 vCPUs (AMD EPYC).", "r²SCAN single point (36 atoms, 3×3×3 k-mesh, spin-polarised): 47 s on 4 vCPUs (AMD EPYC).", "r²SCAN single point, 25 runs: from 14 s (36 atoms, 180 k-points, light settings) to 2.0 min (36 atoms, 5×5×5 k-mesh, spin-polarised, light settings) on 16 vCPUs (AMD EPYC), summing to 19 min.", "r²SCAN relaxation (36 atoms, 5×5×5 k-mesh, 5 steps): 23 s on 16 vCPUs (AMD EPYC).", "r²SCAN single point with band energies (36 atoms, 5×5×5 k-mesh, bands at 58 k-points): 23 s on 16 vCPUs (AMD EPYC).", "Together these used 5.4 vCPU-hours."]}}